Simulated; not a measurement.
{"formula": "ScIr6Al5", "space_group": "Immm", "property": "plasma frequency and Fermi velocity", "method": {"name": "r²SCAN", "program": "The DFT code and BoltzTraP2 26.3.1", "known_error": "In our tests on 28 metals, its plasma frequencies missed the measured ones by 13% in the median and were mostly too high, most of all in the magnets Fe and FeSn, at 1.7 and 2.6 times the measured."}, "notes": ["BoltzTraP2 interpolated the bands from 1331 irreducible k-points. The sums over the Fermi surface are at 300 K, without spin–orbit coupling. The plasma frequency is Drude's, unscreened. All electrons are taken to have one mean free path λ, which isn't calculated. Correlations that make electrons heavier are left out."], "values": {"plasma_frequency_eV": 3.38, "rms_fermi_velocity_1e5_m_per_s": 6.24, "resistivity_times_mean_free_path_1e-16_ohm_m2": 30.7, "lowest_plasma_frequency_eV": 3.23, "highest_plasma_frequency_eV": 3.56, "resistivity_times_mean_free_path_along_best_axis_1e-16_ohm_m2": 26.1, "resistivity_times_mean_free_path_along_worst_axis_1e-16_ohm_m2": 34.3}, "structure": {"cell": {"a": 4.282, "b": 6.07, "c": 12.833}, "sites": [["Sc", "2a", 0, 0, 0], ["Ir", "4h", 0, 0.2396, 0.5], ["Ir", "8l", 0, 0.2551, 0.1701], ["Al", "2d", 0.5, 0, 0.5], ["Al", "4i", 0, 0, 0.3323], ["Al", "4j", 0.5, 0, 0.165]], "relaxed_in": "r²SCAN", "starting_structure": "a calculated one from the Alexandria database"}, "ground_state": {"method": "r²SCAN", "program": "dft", "energy_above_hull_meV_per_atom": 3, "magnetic_order": "none"}, "notes_on_the_results": {"notes": ["The plasma frequency is 3.56 eV along b, 3.34 along a and 3.23 along c, with a root mean square of 3.38. On their own k-mesh, these sums have 0.16 states per eV and atom at the Fermi level.", "The resistivity times λ is 26.1 × 10⁻¹⁶ Ω m² along b, 32.9 along a and 34.3 along c, with a harmonic mean of 30.7."]}, "run_times": {"this_property": ["r²SCAN single point with band energies, 8 runs (12 atoms, 243 k-points): from 9 s (bands at 93 k-points) to 17 s (bands at 560 k-points) on 16 vCPUs (AMD EPYC), summing to 1.8 min.", "BoltzTraP2, band interpolation and Boltzmann transport, 4 runs (12 atoms, 7 bands): from 10 s (560 irreducible k-points) to 18 s (1,331 irreducible k-points) on 4 vCPUs, summing to 55 s.", "Together these used 32 vCPU-minutes."]}}